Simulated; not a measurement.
{"film": "amorphous InGaZnO₄ (cooled at 270 K/ps)", "defect": "one added H", "method": "Plane-wave PAW DFT in VASP 6.6.1, with the potentials In_d, Ga_d_GW, Zn, O and H, at 450 eV, in a periodic amorphous cell of about 72 metal atoms, made self-consistent at the one k-point (¼, ¼, ¼). Each run begins with a rough one in PBEsol, which in a charged cell gives a BRMIX warning, as it starts from neutral atoms. Every run is a single point at a structure that r²SCAN relaxed in our DFT code, in a cell that a learned potential had quenched. A defect's structure is a minimum from a search about one site. It needn't be the lowest there, nor its charge the stable one. The cell has one defect for about 100 O, and a uniform background cancels any charge. Its O are matched to the perfect film's by the least movement, which also names any vacant site, and a distance from the defect is from the nearest of that site and its H. r²SCAN and LAK are meta-GGAs, and HSE06 is a screened hybrid. A quadrupole coupling, as NMR sees it, is C_Q = eQV_zz/h, where V_zz is the largest principal value in size of the electric field gradient at the nucleus, with the atoms at rest and no spin. η is that tensor's asymmetry, from 0 to 1, and near 1 the sign of C_Q means little. Q is 2.85783 for ²H, −25.58 for ¹⁷O, 772 for ¹¹⁵In, 107 for ⁷¹Ga and 122 for ⁶⁷Zn, in mb (Pyykkö, Mol. Phys. 116, 1328, 2018), the last good to 8%. The cores are frozen, so their polarisation is left out. The atoms described are any H, any hydroxyl's O, the nearest metal to any H on metal and, where electrons are trapped, the nearby metal or pair of metals whose spheres gain most s electrons in r²SCAN. Beside an H, those must also match the metals that hold the electrons in our DFT code. If that leaves no O or no metal, the most changed one is added, which is that within 4 Å whose 1s level the defect moves most, up or down. In, Ga and Zn count as bonded to O within 2.65, 2.35 and 2.5 Å, and to H within 2.45, 2.2 and 2.25, and H to O within 1.3.", "film's_making": "The film is modelled by 8 cubic, periodic and stoichiometric cells of 168 atoms, with no surface and no hydrogen of their own. A learned potential cooled each from a melt, at 270 K/ps from 1,900 to 700 K, at no pressure. r²SCAN relaxed the cells to zero pressure, though a cube keeps a shear stress of about 1 GPa, and aged them: it put a vacancy (neutral, and +2) or a proton at each O, or a hydride beside each metal atom, relaxed, undid that and relaxed again, and kept any form that was over 0.04 eV lower with no O–O or metal–metal bond. A wider search can still find lower ones. A sputtered or ALD film isn't made so, and its structure may differ.", "known_errors": "Against PySCF's r²SCAN with all electrons in 11 small molecules, the gradients at In, Ga and Zn were on average 10 to 12% too small with the usual potentials, and 2 to 4% with semicore ones, which free the next s and p shells. With either they were about 4% too small at O, and 3% too large at H. In four cells of amorphous InGaZnO₄, semicore potentials raised In's by 10%, Ga's by 9% and Zn's by 4%. No value here is corrected for that. In five defects' cells with the usual potentials, a cutoff of 600 eV or four k-points moved an element's in r²SCAN by under 1% on average. No larger cell was tried, and no second code has repeated a film.", "lab_check": "Against seven measured couplings of Zn, Ga and O in crystalline oxides and hydroxides, r²SCAN's median miss was 20%, which misses our bar of 15%, LAK's 20% and HSE06's 18%. r²SCAN's were 20 to 26% too small at three Ga, 43% at the one Zn, and up to 17% too large at three O. With semicore potentials, which we tried afterwards, its median miss was 18%. We found none at In or H, or in a film.", "series": "Quadrupole couplings: added H atoms in amorphous InGaZnO₄ (cooled at 270 K/ps)", "cell": {"name": "cell 4, site 79, from a later search", "atoms_with_no_defect": "In24 Ga24 Zn24 O96", "side_Å": 12.87, "film's_density_g/cm³": 5.75}, "charge": "+1", "hydrogen_is": "a hydroxyl", "atoms_within_4_Å_of_the_defect_or_described_below,_by_their_numbers_in_this_cell,_xyz_in_Å": "H 168: 0.00 0.00 0.00; O 99: 0.19 -0.23 -0.93; O 108: 1.08 1.96 0.72; Ga 39: 0.38 1.33 -1.90; Zn 68: 1.89 -1.26 -1.12; O 107: -2.05 0.02 1.61; O 141: 0.56 -0.58 2.51; O 149: -1.17 2.22 -1.49; O 93: 1.33 -2.60 0.24; O 73: -1.75 -2.40 -0.41; Ga 26: -2.87 -1.21 0.53; Ga 33: 1.52 -2.11 2.11; In 23: -0.46 3.33 0.33; In 5: 2.10 0.99 2.46; Ga 36: -1.12 -0.13 3.28; Ga 38: -0.41 -3.52 0.23; Ga 42: 2.67 2.34 -0.21; O 76: 3.39 -0.15 -1.14; In 4: -1.11 -2.36 -2.48; O 121: 1.97 2.32 -1.93; O 113: 1.10 -1.91 -2.89; O 144: 3.07 -0.94 1.97; O 79: -3.76 -0.11 -0.64; O 119: 0.50 0.91 -3.70; In 13: -2.95 1.06 -2.21; O 122: -2.03 -0.70 -3.33", "nuclei": [{"nucleus": "²H of atom 168", "is": "a hydroxyl's H", "neighbours_(and_how_many_O_each_metal_has)": "nearest O at 0.974 and 2.35 Å; its O has Ga at 1.85 Å (4 O), Zn at 2.00 Å (4 O)", "C_Q_MHz": {"r²SCAN": 0.273, "LAK": 0.273, "HSE06": 0.274}, "η": {"r²SCAN": 0.05, "LAK": 0.05, "HSE06": 0.05}}, {"nucleus": "¹⁷O of atom 99", "is": "a hydroxyl's O", "neighbours_(and_how_many_O_each_metal_has)": "Ga at 1.85 Å (4 O), Zn at 2.00 Å (4 O); H at 0.974 Å", "from_the_defect_Å": 0.97, "in_the_perfect_film": "Ga at 1.80 Å (4 O), Zn at 1.93 Å (4 O), In at 2.25 Å (6 O)", "moved_from_there_Å": 0.42, "in_the_perfect_film_in_r²SCAN": {"C_Q_MHz": 4.27, "η": 0.96}, "C_Q_MHz": {"r²SCAN": -6.34, "LAK": -6.53, "HSE06": -6.37}, "η": {"r²SCAN": 0.55, "LAK": 0.49, "HSE06": 0.58}}, {"nucleus": "⁷¹Ga of atom 39", "is": "the most changed metal within 4 Å", "neighbours": "O at 1.83, 1.85, 1.85 and 1.87 Å; nearest metal Ga at 3.02 Å", "from_the_defect_Å": 2.35, "in_the_perfect_film": "O at 1.80, 1.84, 1.87 and 1.91 Å; nearest metal Zn at 2.87 Å", "moved_from_there_Å": 0.24, "in_the_perfect_film_in_r²SCAN": {"C_Q_MHz": 21.4, "η": 0.6}, "C_Q_MHz": {"r²SCAN": -13.0, "LAK": -13.1, "HSE06": -13.5}, "η": {"r²SCAN": 0.78, "LAK": 0.77, "HSE06": 0.78}}], "other_atoms_within_4_Å": {"columns": "the atom (and its neighbours), its distance from the defect in Å, C_Q in MHz in the perfect film in r²SCAN, the same here in r²SCAN, LAK and HSE06, and η here in r²SCAN", "rows": ["O 108 (In2Ga) 2.35 4.86 4.57 4.30 4.77 0.60", "Zn 68 (4 O) 2.54 -18.3 -23.0 -23.3 -24.1 0.46", "O 107 (InGa2) 2.61 5.94 4.95 4.61 5.15 0.77", "O 141 (InGa2) 2.63 4.63 4.63 4.22 4.89 0.79", "O 149 (In3Ga) 2.92 2.58 2.63 2.47 2.73 0.77", "O 93 (InGa2Zn) 2.93 -1.33 -1.65 -1.62 -1.64 0.18", "O 73 (InGa2) 3.00 5.22 5.59 5.23 5.85 0.40", "Ga 26 (4 O) 3.16 7.9 -9.6 -9.5 -10.1 0.95", "Ga 33 (5 O) 3.35 -19.1 -19.6 -19.8 20.6 1.00", "In 23 (5 O) 3.38 -64 -97 -96 -104 0.04", "In 5 (6 O) 3.38 -199 164 161 173 0.92", "Ga 36 (5 O, was 4 O) 3.47 11.1 -6.2 -6.2 -6.4 0.65", "Ga 38 (5 O) 3.55 7.5 11.4 11.5 11.8 0.19", "Ga 42 (4 O, was 5 O) 3.56 -24.1 20.9 21.1 21.9 0.74", "O 76 (GaZn2, was Ga2Zn2) 3.58 -3.88 -4.58 -4.39 -4.71 0.46", "In 4 (5 O, was 6 O) 3.60 180 -172 -171 -183 0.90", "O 121 (InGa2Zn) 3.60 4.88 4.46 4.26 4.62 0.29", "O 113 (In2GaZn) 3.64 -1.79 0.99 0.94 1.08 0.72", "O 144 (InGaZn2) 3.76 2.58 2.59 2.36 2.74 0.16", "O 79 (InGaZn2) 3.82 2.52 2.44 2.27 2.61 0.77", "O 119 (In3Ga) 3.84 -1.63 -2.20 -2.13 -2.24 0.65", "In 13 (6 O) 3.84 -149 -179 -178 -187 0.16", "O 122 (In4, was In3) 3.96 3.67 3.57 3.33 3.78 0.68"]}, "run_times": ["r²SCAN ground state, with core levels and field gradients, in VASP, 2 runs (168 to 169 atoms): 773 to 791 s each on 16 vCPUs (AMD EPYC, Intel Xeon).", "LAK ground state, with core levels and field gradients, in VASP (169 atoms): 906 s on 16 vCPUs (AMD EPYC).", "HSE06 ground state, with core levels and field gradients, in VASP (169 atoms): 6,076 s on 16 vCPUs (AMD EPYC)."]}